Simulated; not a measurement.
{"formula": "Al0.5Sc0.5F3", "space_group": "R-3c", "property": "random alloy", "of": {"alloy": "Al1-xScxF3", "x": 0.5}, "method": {"name": "r²SCAN on a special quasirandom cell of 128 atoms, at 0 K and without the entropy of mixing; the gap is HSE06's without spin–orbit coupling, self-consistent on one k-point, plus what a dense mesh adds in the end members, and with degenerate band edges averaged", "program": "The DFT code, and icet 4.0 for the arrangement"}, "notes": ["The distances are means over each shared site's 6 nearest atoms.", "The formation energy is relative to hcp Sc (ferromagnetic in r²SCAN, unlike the real metal; the moments lower that metal by about 40 meV per Sc atom), fcc Al and F₂ molecules.", "Coordinates of k are in the reciprocal axes of the conventional cell."], "values": {"band_gap_eV": 8.97, "band_gap_with_spin_orbit_eV": 8.97, "gap_type": null, "bowing_at_this_x_eV": null, "end_members_gaps_in_this_structure_eV": {"AlF3": 10.52, "ScF3": 8.88}, "mixing_energy_meV_per_atom": 18.3, "interaction_parameter_eV_per_shared_site": 0.292, "formation_energy_eV_per_atom": -4.045, "density_g_per_cm3": 3.06, "volume_Å3_per_atom": 12.61, "volume_above_vegards_law_percent": -4.5, "mean_nearest_neighbour_distances_Å": {"Al–F": 1.82, "Sc–F": 2.01}}, "structure": {"cell": {"a": 5.131, "c": 13.277}, "sites": [[{"Al": 0.5, "Sc": 0.5}, "6b", 0, 0, 0], ["F", "18e", 0.4103, 0, 0.25]], "relaxed_in": "r²SCAN", "starting_structure": "one between the relaxed AlF3 and ScF3, both begun in the structure of AlF3, which is a measured one from the Crystallography Open Database"}, "ground_state": {"method": "r²SCAN", "program": "dft", "energy_above_hull_meV_per_atom": 23}, "notes_on_the_results": {"notes": ["The valence top has only 41% of its weight at zone-boundary point k = (0, 0.5, 1) and the conduction bottom has only 40% of its weight at zone-boundary point k = (0, 0.5, 1), unlike an end member's, so the gap counts as neither direct nor indirect. It may be narrower in a larger cell.", "The bowing has no value, since a band edge is unlike the end members'. Taken as they stand, the gaps would give 10.15 eV.", "That figure is of the gap at zone-boundary point k = (0, 0.5, 1), which is 14.09 eV in AlF3 and 8.92 in ScF3.", "Among measured and predicted phases the hull is of ScAlF6 (R-3), and lies 5 meV per atom below the end members in this structure, from which the mixing energy is taken.", "The structure is the supercell's average, in AlF3's symmetry, and the atoms lie up to 0.35 Å from its sites. A learned potential took the relaxation's first steps, and DFT finished it.", "The crystal lies 23 meV per atom above another structure of this formula, one from Alexandria in space group R-3. That structure has a formation energy of −4.068 eV per atom and 12.9 Å³ per atom, and is listed with 8 atoms in its primitive cell. On its own mesh of k-points, that structure's gap is 7.5 eV in r²SCAN."], "on_the_method": {"known_error": "In our tests on 19 halides to which it gave over 6 eV, HSE06 was 2 eV narrower than the measured gap on average."}}, "run_times": {"this_property": ["r²SCAN single point, 7 runs (8 atoms): from 5 s (5×5×5 k-mesh, spin-polarised) to 8 s (128 k-points) on 4 vCPUs (AMD EPYC), summing to 45 s.", "r²SCAN relaxation, 3 runs (8 atoms): from 5 s (5×5×5 k-mesh, 6 steps) to 8 s (4×4×4 k-mesh, 5 steps) on 4 vCPUs (AMD EPYC), summing to 20 s.", "r²SCAN relaxation (128 atoms, 2×2×2 k-mesh, 5 steps): 1.7 min on 16 vCPUs (AMD EPYC).", "r²SCAN single point with band energies, 6 runs (8 atoms): from 4 s (5×5×5 k-mesh, bands at 3 k-points) to 9 s (4×4×4 k-mesh, bands at 60 k-points) on 4 vCPUs (AMD EPYC), summing to 35 s.", "r²SCAN single point with band energies (128 atoms, 1 k-point, bands at 5 k-points): 35 s on 16 vCPUs (AMD EPYC).", "The learned potential PET-MAD, first guess at the structure, which DFT may not use (8 atoms): 9 s on 4 vCPUs (Intel Xeon).", "The learned potential PET-MAD, relaxations of the shaken end members, with the choice of their supercell (128 atoms): 74 s on 4 vCPUs (AMD EPYC).", "HSE06 single point with band energies, 4 runs (8 atoms, bands at 3 k-points): from 9 s (4×4×4 k-mesh) to 14 s (16 k-points) on 16 vCPUs (AMD EPYC), summing to 44 s.", "icet and the learned potential PET-MAD, search for a special quasirandom structure, and its relaxation to start DFT from (128 atoms): 3.4 min on 4 vCPUs (AMD EPYC).", "r²SCAN+SOC single point with band energies, 2 runs (8 atoms, 16 k-points, bands at 3 k-points): 7 to 11 s each on 4 vCPUs (AMD EPYC).", "HSE06 single point with unfolded bands (128 atoms, 1 k-point, bands at 3 k-points): 26 min on 16 vCPUs (AMD EPYC).", "Together these used 8.1 vCPU-hours.", "Its runs, timed or not, include those on its pure end members."]}}